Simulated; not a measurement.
{"material": "amorphous B₀.₇Y₀.₃O₁.₅ on GaN", "family": "amorphous insulators on GaN and silicon carbide", "design": {"channel": "GaN", "host": "B", "guest": "Y", "share": 0.3, "nitrogen": 0}, "what": "one cell of amorphous B₀.₇Y₀.₃O₁.₅", "formula": "Y15B35O75", "method": "Quenched from the melt with the learned potential PET-MAD, which also gave the vibrations, and relaxed with its cell in r²SCAN (our DFT code). The gap with vibrations is from one snapshot, so its difference from the gap at rest is noisy. A gap is at Γ. It passes over one filled level for every 20 anions, and up to as many empty ones that are spread over fewer than ten atoms. The optical permittivity is from r²SCAN in VASP.", "check_against_measurements": {"summary": "Barriers for holes were compared with 18 photoemission values from three groups, mostly of simple oxides on GaN. A change of insulator within one group's values was 0.63 eV off, against 1.03 eV for predicting no change, but among the metal oxides alone it was hardly better than predicting no change. Barriers for electrons failed the same check (1.6 eV off, no better than no change), and oxynitrides, the interface's own dipole and the other properties are unchecked.", "properties": {"barrier for holes": {"bar": "missed, with an error in a change of 0.63 eV, where 0.5 was allowed and predicting no change gives 1.03", "least_change_taken_as_resolved": "0.65 eV"}}, "failed": {"barrier for electrons": "an error in a change of 1.63 eV, against a bar of 0.50 and 1.60 for predicting no change"}}, "known_limit": "Against 12 measured cases on GaN and SiC, ten of this method's conduction edges were within about 0.8 eV, as often high as low. MgO's was about 3 eV too low, and that of an oxide of Al and Ti 1.5 eV too high. So a change in the barrier for electrons between insulators was no better than predicting none.", "caveats": ["By our own rule, a cell is partly crystallised if its cations' strongest Bragg peak is over half a perfect crystal's. Glassy ones have 0.15 to 0.4 of it, and some lie between.", "The hybrid's gaps of these glasses can miss those of real films by about 2 eV either way. Silica's is 9.9 eV against a measured 8.9 (Afanas'ev and Stesmans, 2000), and MgO's barriers on GaN are 2.3 eV for holes and 0.1 for electrons, against a measured 1.2 and 2.8 (Supardan and colleagues, 2019)."], "quench_ps": 14.7, "partly_crystallised": false, "density_g_cm3": 2.994, "optical_permittivity_zz": 2.649, "gap_ev": {"r2scan": 5.273, "hse06": 6.403, "dielectric_dependent_pbe0": 8.414, "dielectric_dependent_pbe0_with_vibrations": 7.9}, "cations": {"B": {"anions_around": 3.029, "median_bond_angstrom": 1.381}, "Y": {"anions_around": 6.867, "median_bond_angstrom": 2.316}}, "largest_force_left_ev_angstrom": 0.038, "structure_from_learned_potential": {"lattice_angstrom": [[11.787, 0.0, 0.0], [0.0, 11.787, 0.0], [0.0, 0.0, 11.787]], "sites_fractional": [["O", 0.9367, 0.0539, 0.4594], ["O", 0.7382, 0.3418, 0.954], ["O", 0.4253, 0.7934, 0.0616], ["O", 0.0466, 0.5706, 0.0618], ["B", 0.1966, 0.1491, 0.2967], ["O", 0.5678, 0.0356, 0.7917], ["B", 0.1289, 0.8773, 0.9569], ["O", 0.3434, 0.471, 0.8337], ["B", 0.8793, 0.0902, 0.7752], ["O", 0.8761, 0.3875, 0.3262], ["O", 0.1196, 0.9355, 0.1764], ["O", 0.976, 0.849, 0.4995], ["B", 0.3957, 0.6386, 0.6132], ["O", 0.8875, 0.9384, 0.3279], ["B", 0.4698, 0.7434, 0.7979], ["O", 0.3599, 0.3789, 0.4634], ["B", 0.7299, 0.4241, 0.6557], ["B", 0.8681, 0.0532, 0.3548], ["B", 0.4686, 0.5304, 0.2875], ["B", 0.1345, 0.6696, 0.3432], ["Y", 0.4894, 0.3573, 0.7687], ["Y", 0.9668, 0.4753, 0.4883], ["Y", 0.3621, 0.0119, 0.8877], ["B", 0.4834, 0.7099, 0.0026], ["O", 0.5291, 0.3624, 0.9553], ["B", 0.2178, 0.9566, 0.6544], ["Y", 0.8312, 0.8231, 0.6377], ["O", 0.3871, 0.8654, 0.241], ["B", 0.7697, 0.4357, 0.3565], ["O", 0.8093, 0.1337, 0.3074], ["O", 0.2167, 0.1341, 0.9417], ["B", 0.4677, 0.8285, 0.1701], ["O", 0.4513, 0.6812, 0.8946], ["O", 0.6684, 0.8776, 0.7018], ["Y", 0.1272, 0.7278, 0.582], ["O", 0.418, 0.4574, 0.2215], ["B", 0.9181, 0.6076, 0.7154], ["B", 0.8114, 0.651, 0.1422], ["O", 0.7814, 0.5193, 0.437], ["O", 0.4582, 0.6922, 0.6965], ["O", 0.0129, 0.0761, 0.0641], ["O", 0.1389, 0.2863, 0.8384], ["B", 0.9131, 0.3523, 0.2159], ["B", 0.6291, 0.2875, 0.9548], ["O", 0.5581, 0.1557, 0.3932], ["O", 0.1237, 0.1365, 0.2067], ["O", 0.8224, 0.6843, 0.0359], ["O", 0.2555, 0.6092, 0.0703], ["O", 0.3287, 0.2136, 0.8002], ["O", 0.5358, 0.7924, 0.4525], ["O", 0.1737, 0.1513, 0.4061], ["B", 0.5862, 0.9218, 0.762], ["Y", 0.0629, 0.1621, 0.5687], ["O", 0.035, 0.8137, 0.7291], ["O", 0.9379, 0.3342, 0.967], ["O", 0.0953, 0.6066, 0.4303], ["O", 0.1852, 0.4359, 0.0102], ["O", 0.4773, 0.5333, 0.4083], ["O", 0.9039, 0.6091, 0.2051], ["Y", 0.6481, 0.6451, 0.3961], ["O", 0.2114, 0.7541, 0.3484], ["Y", 0.6646, 0.2298, 0.2521], ["B", 0.3609, 0.2174, 0.1774], ["Y", 0.1042, 0.2691, 0.0476], ["O", 0.9719, 0.5388, 0.7928], ["Y", 0.9765, 0.3457, 0.7725], ["O", 0.2481, 0.1799, 0.6136], ["O", 0.215, 0.8976, 0.5545], ["B", 0.412, 0.473, 0.4886], ["O", 0.955, 0.6224, 0.6061], ["O", 0.7572, 0.1, 0.7675], ["O", 0.6293, 0.2017, 0.0498], ["O", 0.0979, 0.6522, 0.2315], ["O", 0.8377, 0.6806, 0.7589], ["O", 0.6113, 0.2239, 0.8408], ["O", 0.6342, 0.9742, 0.448], ["Y", 0.3654, 0.1982, 0.4602], ["O", 0.5643, 0.6475, 0.0541], ["B", 0.5233, 0.154, 0.0714], ["B", 0.0858, 0.0377, 0.1508], ["B", 0.6308, 0.8588, 0.4635], ["B", 0.3353, 0.2037, 0.6817], ["O", 0.4788, 0.2054, 0.171], ["O", 0.2406, 0.8979, 0.9698], ["O", 0.6256, 0.437, 0.6694], ["B", 0.5973, 0.6843, 0.1659], ["B", 0.8349, 0.3324, 0.0169], ["O", 0.9116, 0.0956, 0.8962], ["B", 0.0232, 0.9298, 0.7293], ["O", 0.108, 0.0024, 0.6878], ["O", 0.4343, 0.0162, 0.4622], ["B", 0.9902, 0.0391, 0.954], ["O", 0.8245, 0.3267, 0.1387], ["O", 0.7296, 0.7968, 0.4778], ["O", 0.0414, 0.3441, 0.5847], ["B", 0.2213, 0.2108, 0.8583], ["Y", 0.3564, 0.8467, 0.4348], ["O", 0.5793, 0.805, 0.1885], ["B", 0.0127, 0.6079, 0.1678], ["O", 0.0219, 0.35, 0.1951], ["O", 0.4167, 0.5224, 0.5977], ["Y", 0.9546, 0.6835, 0.9153], ["O", 0.3076, 0.9708, 0.7193], ["O", 0.3128, 0.1651, 0.2706], ["Y", 0.377, 0.4433, 0.0435], ["O", 0.9119, 0.9717, 0.731], ["B", 0.9433, 0.932, 0.4324], ["O", 0.5239, 0.6285, 0.253], ["O", 0.0881, 0.7778, 0.9972], ["O", 0.4396, 0.2307, 0.6395], ["B", 0.6523, 0.1196, 0.801], ["O", 0.4721, 0.0707, 0.0204], ["O", 0.0507, 0.9517, 0.9065], ["B", 0.5429, 0.0481, 0.4339], ["B", 0.1657, 0.5411, 0.0476], ["O", 0.6709, 0.4011, 0.3148], ["O", 0.4991, 0.8559, 0.8135], ["O", 0.3025, 0.2785, 0.1034], ["Y", 0.2295, 0.7911, 0.1415], ["O", 0.9374, 0.1747, 0.7107], ["O", 0.2054, 0.6034, 0.7365], ["O", 0.7116, 0.6524, 0.2049], ["O", 0.3211, 0.6944, 0.5482], ["O", 0.8348, 0.4119, 0.6433], ["B", 0.2721, 0.5371, 0.7854]]}, "structure_after_r2scan": {"lattice_angstrom": [[11.575, 0.29, -0.061], [0.29, 11.734, -0.13], [-0.061, -0.13, 11.899]], "sites_fractional": [["O", 0.9537, 0.0408, 0.4379], ["O", 0.7417, 0.3379, 0.9538], ["O", 0.4271, 0.8226, 0.0405], ["O", 0.0355, 0.5715, 0.0908], ["B", 0.2034, 0.1625, 0.2836], ["O", 0.5775, 0.0297, 0.7969], ["B", 0.0961, 0.8731, 0.9615], ["O", 0.3413, 0.4748, 0.8381], ["B", 0.8808, 0.0994, 0.7489], ["O", 0.8877, 0.3772, 0.3292], ["O", 0.0715, 0.9563, 0.1763], ["O", 0.9844, 0.8374, 0.4924], ["B", 0.4075, 0.6357, 0.6157], ["O", 0.8769, 0.9179, 0.3274], ["B", 0.4819, 0.7403, 0.7971], ["O", 0.3462, 0.3794, 0.4711], ["B", 0.7342, 0.4262, 0.6639], ["B", 0.8749, 0.0371, 0.3407], ["B", 0.4562, 0.5268, 0.2999], ["B", 0.1233, 0.6776, 0.3508], ["Y", 0.4867, 0.3535, 0.7706], ["Y", 0.9818, 0.4724, 0.4949], ["Y", 0.3582, 0.9799, 0.9126], ["B", 0.4664, 0.7164, 0.0007], ["O", 0.5307, 0.3656, 0.9576], ["B", 0.2293, 0.9571, 0.6624], ["Y", 0.8478, 0.8138, 0.637], ["O", 0.3574, 0.875, 0.225], ["B", 0.7802, 0.4278, 0.3633], ["O", 0.8211, 0.1213, 0.2885], ["O", 0.2301, 0.1284, 0.9354], ["B", 0.4465, 0.8411, 0.1596], ["O", 0.4484, 0.6833, 0.8913], ["O", 0.681, 0.8714, 0.6993], ["Y", 0.143, 0.7296, 0.5767], ["O", 0.4198, 0.4512, 0.2275], ["B", 0.9408, 0.6045, 0.7226], ["B", 0.7794, 0.6319, 0.1495], ["O", 0.791, 0.5119, 0.4444], ["O", 0.4754, 0.6874, 0.696], ["O", 0.0112, 0.1087, 0.0467], ["O", 0.1453, 0.2837, 0.8406], ["B", 0.9224, 0.3515, 0.2158], ["B", 0.6323, 0.2853, 0.9548], ["O", 0.5705, 0.1493, 0.3864], ["O", 0.1408, 0.1444, 0.1867], ["O", 0.7869, 0.6495, 0.0408], ["O", 0.2413, 0.6246, 0.1032], ["O", 0.3364, 0.2112, 0.7915], ["O", 0.5424, 0.7921, 0.4536], ["O", 0.178, 0.152, 0.3908], ["B", 0.5994, 0.9161, 0.7641], ["Y", 0.0734, 0.1546, 0.5542], ["O", 0.0497, 0.8234, 0.7135], ["O", 0.9421, 0.3557, 0.9687], ["O", 0.104, 0.5999, 0.4288], ["O", 0.1869, 0.4586, 0.0106], ["O", 0.4755, 0.5199, 0.418], ["O", 0.8774, 0.6077, 0.2179], ["Y", 0.6444, 0.6316, 0.4034], ["O", 0.201, 0.7602, 0.3592], ["Y", 0.6729, 0.2285, 0.2478], ["B", 0.3682, 0.2363, 0.172], ["Y", 0.1177, 0.2851, 0.0396], ["O", 0.9897, 0.5274, 0.7956], ["Y", 0.9766, 0.3319, 0.7727], ["O", 0.2635, 0.158, 0.6058], ["O", 0.2299, 0.9054, 0.558], ["B", 0.4073, 0.4666, 0.497], ["O", 0.974, 0.6214, 0.6141], ["O", 0.7572, 0.1055, 0.7494], ["O", 0.636, 0.198, 0.0455], ["O", 0.0592, 0.6847, 0.2505], ["O", 0.8571, 0.681, 0.7675], ["O", 0.612, 0.2217, 0.8424], ["O", 0.6487, 0.9655, 0.4484], ["Y", 0.3735, 0.1974, 0.4551], ["O", 0.5134, 0.6366, 0.0722], ["B", 0.5285, 0.1551, 0.0674], ["B", 0.0716, 0.0602, 0.1396], ["B", 0.6419, 0.8504, 0.466], ["B", 0.3474, 0.193, 0.6758], ["O", 0.4868, 0.2117, 0.1676], ["O", 0.2092, 0.8901, 0.985], ["O", 0.6279, 0.4316, 0.6804], ["B", 0.5599, 0.6778, 0.1817], ["B", 0.8396, 0.3394, 0.0181], ["O", 0.9255, 0.1282, 0.8668], ["B", 0.0309, 0.9378, 0.7147], ["O", 0.1168, 0.0119, 0.6907], ["O", 0.4438, 0.0128, 0.4439], ["B", 0.9855, 0.0621, 0.9402], ["O", 0.8312, 0.3296, 0.1385], ["O", 0.7382, 0.7783, 0.4829], ["O", 0.0542, 0.3366, 0.5851], ["B", 0.2328, 0.2044, 0.8535], ["Y", 0.3611, 0.8468, 0.4286], ["O", 0.5529, 0.8006, 0.1936], ["B", 0.9889, 0.6177, 0.1882], ["O", 0.0323, 0.3533, 0.1931], ["O", 0.4181, 0.5162, 0.6057], ["Y", 0.9328, 0.6501, 0.9359], ["O", 0.3125, 0.9529, 0.7392], ["O", 0.3166, 0.1968, 0.2666], ["Y", 0.3845, 0.4613, 0.0464], ["O", 0.9169, 0.9787, 0.7152], ["B", 0.9465, 0.9176, 0.4236], ["O", 0.492, 0.635, 0.2742], ["O", 0.0521, 0.7745, 0.9969], ["O", 0.4496, 0.2264, 0.6342], ["B", 0.6544, 0.1173, 0.7965], ["O", 0.4741, 0.0718, 0.0208], ["O", 0.022, 0.9536, 0.9118], ["B", 0.5561, 0.0417, 0.4249], ["B", 0.1588, 0.5538, 0.0693], ["O", 0.6781, 0.3982, 0.3225], ["O", 0.5191, 0.8476, 0.8183], ["O", 0.3116, 0.2928, 0.0917], ["Y", 0.1872, 0.806, 0.1579], ["O", 0.9306, 0.1779, 0.6768], ["O", 0.2156, 0.6164, 0.7297], ["O", 0.6784, 0.6355, 0.211], ["O", 0.3383, 0.6952, 0.545], ["O", 0.8416, 0.4224, 0.6505], ["B", 0.2741, 0.5444, 0.7844]]}, "run_times": ["r²SCAN and HSE06 on the channel's crystal in our DFT code (4 atoms): 11 s on 16 vCPUs (Intel Xeon).", "melt, quench and vibrations of the glass with PET-MAD, 6 runs (125 atoms): 1,434 to 1,742 s each on 4 vCPUs (Intel Xeon).", "r²SCAN relaxation of the glass in our DFT code, 6 runs (125 atoms): 213 to 490 s each on 16 vCPUs (AMD EPYC, Intel Xeon).", "levels of the glass in our DFT code, once with HSE06 and twice with dielectric-dependent PBE0, 6 runs (125 atoms): 249 to 910 s each on 16 vCPUs (AMD EPYC, Intel Xeon).", "melt and quench of the insulator on the channel with PET-MAD, 10 runs (302 atoms): 720 to 1,773 s each on 16 vCPUs (AMD EPYC, Intel Xeon).", "r²SCAN relaxation of the stack in our DFT code, 10 runs (392 atoms): 512 to 1,611 s each on 16 vCPUs (AMD EPYC, Intel Xeon)."]}